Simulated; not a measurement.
{"formula": "Ta3N5", "space_group": "Cmcm", "property": "the electronic and static permittivities, Born charges and optical vibrations at Γ", "method": {"name": "the dielectric response, starting from the crystal as relaxed in HSEsol", "program": "our DFT code", "run_in": "HSEsol", "as_run": ["Our DFT code calculated the response to a field and the vibrations at Γ by perturbation theory in HSEsol, for the relaxed crystal. The force constants come from a coarser k-mesh than usual, and are corrected by the change that r²SCAN shows between the two."], "by_quantity": ["birefringence: HSEsol, of the electrons alone, at long wavelengths; in size", "refractive index: HSEsol, of the electrons alone, at long wavelengths"], "in_general": "Perturbation theory gives the electronic permittivity and, except in most magnets, the Born charges. Where it can't take the ground state's functional, another stands in. Harmonic vibrations give the ions' part. Against measurements, r²SCAN's electronic permittivity was typically 5% off (HSE06's 2%), at worst 31% high or 66% low, and the top frequency 3%. Across 120 crystals, r²SCAN's static permittivity was typically 4% off below 20, and 21% above. Our DFT code gives the electrons' response and force constants. A repeat uses VASP. Our own scripts take slopes where runs give only forces or Berry phases, impose symmetry and sum rules, find the modes, and apply Gonze and Lee's formulas.", "caveats": ["Those differ slightly, which adds to the error of any difference between the runs, and can by itself fail a check."]}, "notes": ["Our DFT code calculated the response to a field and the vibrations at Γ by perturbation theory in HSEsol, for the relaxed crystal. The force constants come from a coarser k-mesh than usual, and are corrected by the change that r²SCAN shows between the two."], "values": {"electronic_permittivity": 8.52, "static_permittivity": 37.0, "refractive_index": 2.918, "birefringence": 0.084, "lowest_optical_vibration_at_Γ_in_cm⁻¹": 90, "highest_vibration_at_Γ_without_the_longitudinal_shift_in_cm⁻¹": 924, "highest_vibration_at_Γ_with_the_longitudinal_shift_in_cm⁻¹": 990}, "structure": {"cell": {"a": 3.851, "b": 10.191, "c": 10.214}, "sites": [["Ta", "4c", 0, 0.1971, 0.25], ["Ta", "8f", 0, 0.1337, 0.5597], ["N", "4c", 0, 0.7636, 0.25], ["N", "8f", 0, 0.0469, 0.1188], ["N", "8f", 0, 0.3072, 0.0739]], "relaxed_in": "HSEsol", "starting_structure": "a measured one from the Crystallography Open Database"}, "notes_on_the_results": {"notes": ["Electronic permittivity ε∞, with the ions held: 8.51 along a, 8.76 along b and 8.27 along c, with a mean of 8.52. Well below the gap and above the vibrations, the mean gives a refractive index of 2.918, and the birefringence is 0.084.", "Born charges in e, as means over directions: Ta1 +7.33 (principal values +6.50, +6.91 and +8.58), Ta2 +6.74 (principal values +5.52, +6.89 and +7.82), N1 −4.27 (principal values −6.11, −4.08 and −2.62), N2 −4.01 (principal values −6.76, −4.19 and −1.08), N3 −4.26 (principal values −6.21, −3.56 and −3.02).", "Static permittivity, with the ions free and the cell held: 29.3 along a, 34.0 along b and 47.6 along c, with a mean of 37.0. Of the 28.4 that the ions add to the mean, 5.88 comes from the vibration at 341 cm⁻¹ (kinetic energy 92% N), 5.84 from that at 486 cm⁻¹ (94% N) and 5.55 from that at 296 cm⁻¹ (87% N and 13% Ta). The lowest vibration that adds 0.1 or more is at 94 cm⁻¹ (93% Ta), and adds 2.35. The polar vibrations' mean frequency, weighted by what each adds and taken over inverse squares, is 238 cm⁻¹.", "Optical vibrations at Γ, without the longitudinal shift, run from 90 to 924 cm⁻¹, and number 45. The lowest one's kinetic energy is 93% Ta, and the highest one's 100% N. With the field that a long polar wave brings, the highest frequency in any direction is 990 cm⁻¹."]}, "run_times": {"this_calculation": ["Our DFT code, HSEsol DFPT Γ-point phonons with their ground state (16 atoms, 24 k-points): 9.1 min on 16 vCPUs (AMD EPYC).", "Our DFT code, r²SCAN DFPT Γ-point phonons with their ground state, 2 runs (16 atoms): 14 s (24 k-points) and 76 s (80 k-points) on 16 vCPUs.", "Our DFT code, HSEsol single point (16 atoms, 24 k-points): 18 s on 16 vCPUs (AMD EPYC).", "Our DFT code, HSEsol DFPT permittivity and Born charges with their ground state (16 atoms, 24 k-points): 4.3 min on 16 vCPUs (AMD EPYC).", "Our DFT code, HSEsol DFPT permittivity and Born charges with their ground state (16 atoms, 96 k-points): 15 min on 32 vCPUs (AMD EPYC).", "Our DFT code, r²SCAN DFPT permittivity and Born charges with their ground state (16 atoms, 24 k-points): 1.7 min on 4 vCPUs (Intel Xeon).", "Our DFT code, r²SCAN DFPT permittivity and Born charges with their ground state (16 atoms, 80 k-points, further k-points of its own for the field's response): 47 s on 16 vCPUs (Intel Xeon).", "Together these used 12 vCPU-hours."]}}